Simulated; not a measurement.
{"formula": "ZrPt3", "space_group": "Pm-3m", "property": "optical response and colour of a metal", "method": {"name": "r²SCAN", "program": "dft", "known_error": "In our tests on 21 metals, its reflectance near 633 nm missed the measured one by 4 percentage points in the median, but by 19 to 28 in copper, TiN and AuAl₂, and in an earlier test by 38 in VN."}, "notes": ["The spectrum is that of independent particles, without local fields or spin–orbit coupling. The free electrons' damping isn't calculated, but taken as 0.1 eV. The transitions between bands are smeared by 0.1 eV, and their lifetimes, which would smooth peaks and dips, are left out.", "A reflectance is a flat surface's at normal incidence, and the colour is that of its mirror reflection in daylight. They and ε are means over polarisations. The film is free-standing and has that mean ε, and the sunlight is AM1.5G. The sphere is far smaller than the wavelength, and a value for a range is a mean over photon energy. The dip is the lowest clear local minimum from 390 to 750 nm, and its place is only rough.", "The lowest plasmon is taken as the first energy at which ε₁ rises through zero with an ε₂ under 2, or under 5 if that zero is sharp. The strongest peak of energy loss can lie far higher. Over 8 eV ε₁ often grazes zero, so the plasmon can be many eV wide, and another zero could have counted. Its energy hasn't been tested against measurement.", "The remaining notes are on the crystal's structure and ground state.", "A real form can lie above another if it is made at high pressure or temperature. DFT can also misrank two forms, as r²SCAN puts rutile above anatase, and hcp Co above bcc."], "caution": "The crystal's structure or ground state is in some doubt; see the notes after the results.", "values": {"unscreened_plasma_energy_of_free_electrons_eV": 2.35, "lowest_plasmon_eV": 12.85, "interband_onset_eV": 0.63, "reflectance_percent": {"450 nm": 60, "550 nm": 55, "633 nm": 60, "650 nm": 61}, "permittivity_at_633_nm": {"ε1": 12, "ε2": 37}, "dip_in_reflectance": {"wavelength_nm": 550, "reflectance_percent": 55}, "interband_ε2": {"0.5 eV": 0.09, "0.75 eV": 3.3, "1 eV": 9.2, "1.25 eV": 18, "1.5 eV": 29, "2 eV": 34, "3 eV": 33, "5 eV": 10}, "colour_CIELAB": {"L*": 80, "a*": 3, "b*": -3, "C*": 4}, "sunlight_absorbed_by_an_opaque_piece_percent": 43, "daylight_through_a_10_nm_film_percent": 13, "absorption_of_a_small_sphere_in_water_um2_per_um3": {"400 to 700 nm": 6.5, "700 to 1350 nm": 1.3}, "mean_interband_ε2_from_800_to_2500_nm": 12}, "structure": {"cell": {"a": 4.022}, "sites": [["Zr", "1a", 0, 0, 0], ["Pt", "3c", 0, 0.5, 0.5]], "relaxed_in": "r²SCAN", "starting_structure": "a measured one from the Crystallography Open Database"}, "ground_state": {"method": "r²SCAN", "program": "dft", "energy_above_hull_meV_per_atom": 14, "magnetic_order": "none"}, "notes_on_the_results": {"notes": ["The mean ε₁ first rises through zero at 0.39 eV, but with an ε₂ of 8.8 that is too damped to count as a plasmon. The lowest zero that is sharp, or has little loss, is the plasmon at 12.85 eV.", "Up to 8 eV, the mean ε₂ of the transitions between bands has local peaks of 44 at 1.8 eV and 36 at 2.8 eV. It first reaches 1 at 0.63 eV. A clear window, in which it stays under 1 just above the plasmon, is looked for only where the plasmon lies under 5 eV.", "The absorption of a small sphere of it in water has no strong, clear peak between 0.5 and 5 eV, but rises to 46 μm² per μm³ by 5 eV. The sphere's plasmon needs ε₁ near −3.5 and a small ε₂.", "The remaining notes are on the crystal's structure and ground state.", "The crystal lies 14 meV per atom above another structure of this formula, one from the Materials Project in space group P6_3/mmc."]}, "run_times": {"this_property": ["r²SCAN single point with independent-particle optics (4 atoms, 11×11×11 k-mesh, 41 empty bands): 4.6 min on 4 vCPUs (AMD EPYC)."]}}